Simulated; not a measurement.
{"formula": "PtSe2", "space_group": "Cmcm", "property": "relaxed structure and formation energy", "method": {"name": "r²SCAN", "program": "our DFT code", "known_error": "On compounds other than oxides and halides in our tests, it missed measured formation enthalpies by 0.06 eV per atom and volumes by 1.6% on average. Its competing phases and elements may have used any of our builds. Put on one zero, their energies agreed within 0.13 meV per atom in nine of ten, but about one magnetic run in fifty ended in another state."}, "notes": ["A learned potential took the relaxation's first steps, and DFT finished it. No distortion of lower symmetry was looked for, except any that an order of spins or orbitals brings, so the crystal may be unstable against one.", "The values with spin–orbit coupling rest on a further run, with no atom moved. All the others leave it out. In our tests on six compounds, our DFT code and VASP differed by 0.01 eV per atom on average in the coupling's effect on the formation energy.", "The hull is built from a list of measured and predicted phases of these elements, in the same method. Most of those were relaxed by a learned potential and then loosely by DFT, which in a few left the potential's cell as it was.", "In our tests the cohesive energies of 22 transition metals missed by 0.4 eV per atom on average, and a compound carries its elements' errors in proportion.", "The states at the Fermi level are averaged over about 0.1 eV.", "A label such as Se1 counts that element's sites, in the structure's order.", "The formation energy is relative to fcc Pt and trigonal Se."], "structure": {"cell": {"a": 3.706, "b": 12.233, "c": 5.359}, "sites": [["Pt", "4c", 0, 0.1652, 0.25], ["Se", "4c", 0, 0.5287, 0.25], ["Se", "4c", 0, 0.8019, 0.25]], "relaxed_in": "r²SCAN", "before_relaxation": {"source": "a calculated one from the Alexandria database", "space_group": "Cmcm", "cell": {"a": 3.762, "b": 12.181, "c": 5.39}, "sites": [["Pt", "4c", 0, 0.1623, 0.25], ["Se", "4c", 0, 0.5246, 0.25], ["Se", "4c", 0, 0.7994, 0.25]]}}, "values": {"formation_energy_eV_per_atom": -0.345, "energy_above_hull_meV_per_atom": 113, "cohesive_energy_eV_per_atom": 3.92, "band_gap_eV": 0.0, "states_at_fermi_level_per_eV_per_atom": 0.3, "unenhanced_sommerfeld_coefficient_mJ_per_K2_per_mol_of_atoms": 0.7, "density_g_per_cm3": 9.65, "volume_Å3_per_atom": 20.25, "magnetic_order": "none", "formation_energy_with_spin_orbit_eV_per_atom": -0.33, "band_gap_with_spin_orbit_eV": 0.0, "states_at_fermi_level_with_spin_orbit_per_eV_per_atom": 0.31, "dimensions_of_bonding": 3, "is_polar": false, "nearest_neighbours_Å": {"Pt–Se": 2.49}, "neighbours": {"Pt": "6 Se (2 at 2.49, 2 at 2.50 and 2 at 2.71 Å) [PtSe₆ octahedron, angles 84 to 96°]", "Se1": "2 Pt at 2.49 Å (96° apart) and 2 Se at 2.77 Å", "Se2": "4 Pt (2 at 2.50 and 2 at 2.71 Å)"}, "shortest_distances_of_other_pairs_Å": {"Pt–Pt": 3.71}, "lowest_mixture_of_other_formulas": [{"formula": "Pt2Se3", "space_group": "R-3m", "share_of_atoms": 0.833, "formation_energy_eV_per_atom": -0.413, "structure_is_by_analogy": true}, {"formula": "Se", "share_of_atoms": 0.167}], "energy_above_that_mixture_meV_per_atom": 0}, "measured": ["Measured on PtSe2 (1T, P-3m1): band gap 0.62 eV (film, bilayer, scanning tunneling spectroscopy).", "Measured on PtSe2 (P-3m1): density 9.53 g/cm³.", "Measured on PtSe2 (P-3m1): volume 20.18 Å³/atom (diffraction)."], "notes_on_the_results": {"notes": ["Through its 6 Se, Pt shares edges with 6 Pt, and corners with 2 Pt (Pt–Se–Pt 163°).", "The crystal lies 113 meV per atom above another structure of this formula, a measured one (COD 1539198) in space group P-3m1. That structure has a formation energy of −0.458 eV per atom and 23.2 Å³ per atom, and is listed with 3 atoms in its primitive cell. On its own mesh of k-points, that structure's gap is 0.6 eV in r²SCAN (a full calculation, which looks between those k-points, may find it up to 1 eV narrower, or closed).", "No lower state came from starting with parallel spins."]}, "run_times": {"relaxation_and_ground_state": ["The learned potential PET-MAD, first guess at the structure, which DFT may not use (6 atoms): 15 s on 4 vCPUs (AMD EPYC).", "Our DFT code, r²SCAN single point, 5 runs (6 atoms): from 7 s (72 k-points, spin-polarised) to 14 s (320 k-points, spin-polarised, light settings) on 4 vCPUs (AMD EPYC), summing to 57 s.", "Our DFT code, r²SCAN relaxation (6 atoms, 320 k-points, 6 steps): 23 s on 4 vCPUs (AMD EPYC).", "Our DFT code, r²SCAN single point with band energies (6 atoms, 384 k-points, bands at 301 k-points): 13 s on 16 vCPUs (AMD EPYC).", "Our DFT code, r²SCAN single point with density of states (6 atoms, 162 k-points, 1,296-point k-mesh for the density of states): 10 s on 4 vCPUs (AMD EPYC).", "Our DFT code, r²SCAN+SOC single point with density of states (6 atoms, 162 k-points, 1,296-point k-mesh for the density of states): 16 s on 16 vCPUs (AMD EPYC).", "Together these used 15 vCPU-minutes."]}}